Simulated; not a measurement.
{"material": "an amorphous solid of 66.7% C, 33.3% H by atoms, at 1.8 g/cm³", "nominal_atomic_percent": {"C": 66.7, "H": 33.3}, "how_its_cells_were_made": "Learned potentials (NEPs) cooled 6 melts of about 132 atoms (starting temperature 4000 K) at 35 to 140 K/ps, at the stated density. Of several coolings of each, the amorphous one of lowest energy was annealed by the learned potential PET-MAD. The amorphous ones were 6 from NEP89. VASP, in r²SCAN+rVV10 without spin, then relaxed each glass's atoms at 0 K. Springs hindered gas molecules from forming while it was hot. The density is an input. So fast a quench leaves far more dangling bonds than a real film has, and the composition may really crystallise or unmix.", "cell": "Number 6 of 6. One cell's values scatter about the glass's.", "atoms_in_the_cell": {"C": 88, "H": 44}, "structure": {"method": "A learned potential's quench, last relaxed in r²SCAN+rVV10 by our DFT code.", "cubic_cell_side_angstrom": 10.053, "positions_angstrom": {"C": [[1.21, 0.17, 5.9], [3.95, 4.87, 5.53], [2.74, 7.75, 9.05], [6.84, 5.06, 6.86], [0.85, 0.69, 0.77], [10.01, 9.45, 3.71], [8.81, 1.39, 1.53], [8.3, 5.6, 2.53], [5.06, 7.56, 3.34], [6.32, 5.51, 5.47], [0.24, 1.67, 1.6], [6.32, 7.77, 8.22], [6.1, 2.32, 2.12], [7.38, 6.07, 4.74], [3.45, 7.0, 6.71], [4.59, 1.43, 8.83], [2.74, 9.4, 0.5], [5.98, 6.65, 2.59], [4.63, 8.85, 2.94], [5.66, 4.09, 8.77], [2.37, 3.34, 4.27], [2.5, 9.71, 6.0], [1.06, 3.08, 7.92], [8.87, 3.93, 7.5], [8.34, 1.81, 4.19], [6.03, 5.3, 8.06], [8.32, 7.74, 8.91], [5.73, 1.7, 8.12], [9.76, 2.89, 7.41], [2.21, 2.72, 2.99], [1.88, 8.54, 9.76], [5.09, 9.29, 1.55], [7.71, 7.34, 7.61], [6.93, 3.58, 2.46], [0.78, 8.2, 3.39], [2.08, 5.08, 7.08], [1.91, 5.7, 1.86], [9.13, 1.07, 5.27], [9.61, 6.04, 2.63], [9.8, 7.63, 8.86], [5.04, 5.71, 5.08], [6.68, 0.85, 2.53], [4.78, 6.57, 9.63], [4.02, 7.77, 9.74], [3.77, 9.54, 3.79], [6.32, 9.93, 1.37], [7.26, 9.64, 7.7], [1.27, 3.63, 5.27], [7.33, 6.48, 3.3], [0.59, 5.54, 1.73], [4.75, 3.15, 4.01], [1.46, 6.07, 7.8], [4.69, 2.59, 2.75], [9.96, 9.84, 0.16], [7.8, 4.4, 1.82], [3.67, 3.71, 4.68], [0.39, 0.47, 4.68], [4.09, 2.1, 10.0], [1.84, 3.67, 6.75], [5.71, 6.52, 8.62], [6.19, 0.6, 7.23], [9.12, 5.35, 7.78], [8.85, 9.63, 3.07], [7.33, 9.74, 0.3], [6.93, 8.38, 6.98], [3.76, 7.73, 5.41], [3.37, 2.39, 2.22], [2.32, 7.31, 7.69], [2.28, 0.59, 0.76], [6.57, 2.97, 8.28], [8.18, 0.92, 2.89], [8.06, 6.05, 6.98], [0.84, 2.54, 2.48], [7.23, 8.87, 9.07], [0.11, 6.28, 8.26], [3.19, 5.57, 6.41], [8.49, 6.26, 5.52], [3.35, 9.03, 5.04], [9.64, 6.89, 5.02], [0.53, 0.6, 7.03], [4.6, 7.02, 4.54], [10.0, 6.99, 3.69], [3.21, 1.72, 0.92], [9.46, 1.55, 6.77], [0.47, 8.65, 9.54], [4.1, 8.84, 0.54], [7.42, 3.65, 7.08], [8.61, 0.22, 0.53]], "H": [[6.2, 7.01, 1.59], [8.18, 4.21, 0.82], [1.09, 8.23, 2.34], [0.15, 7.52, 5.71], [7.31, 2.74, 9.05], [4.61, 3.85, 8.57], [8.54, 0.18, 5.49], [2.81, 3.17, 6.72], [4.39, 5.68, 0.05], [7.32, 1.97, 4.56], [1.07, 3.78, 8.76], [1.66, 8.1, 7.32], [8.74, 2.79, 3.98], [1.69, 8.19, 3.98], [6.75, 3.95, 3.45], [0.93, 1.22, 4.11], [2.87, 9.66, 7.02], [5.31, 0.01, 6.97], [8.56, 1.31, 7.33], [6.57, 8.3, 5.96], [4.13, 0.47, 8.61], [4.59, 3.0, 0.24], [1.52, 2.16, 8.27], [5.76, 4.25, 9.85], [0.91, 0.42, 8.02], [8.28, 9.94, 7.51], [5.7, 3.28, 4.51], [8.0, 6.98, 9.65], [2.58, 5.29, 1.11], [0.15, 3.17, 3.02], [8.53, 8.86, 2.39], [5.49, 5.68, 2.48], [4.39, 7.09, 7.24], [0.49, 2.89, 5.17], [6.03, 2.26, 1.04], [0.23, 4.99, 0.86], [3.41, 0.47, 3.51], [6.57, 0.99, 6.28], [7.79, 7.47, 3.3], [2.37, 6.2, 2.71], [6.13, 0.53, 3.41], [7.39, 3.05, 6.18], [0.79, 4.59, 5.05], [8.27, 2.26, 1.16]]}}, "density": {"method": "It's an input.", "g_per_cm3": 1.8}, "pressure": {"method": "The static pressure at that density, in r²SCAN+rVV10 by our DFT code.", "known_error": "It was within 1.5 GPa of VASP's in 19 films. It depends on the quench, and isn't a prediction of a deposited film's stress.", "gpa": 1.0}, "thermal_conductivity": {"method": "Calculated by the harmonic theory of Allen and Feldman, in r²SCAN+rVV10 without spin, by our plane-wave PAW DFT code. That relaxed the cell's atoms again at its volume, to 0.003 eV/Å, and found its force constants by perturbation theory, at 500 eV and the k-point (¼, ¼, ¼). They were interpolated to 4×4×4 wavevectors. The long-ranged forces of the Born charges are left out in this cell, where the filled and empty levels at that k-point, which may be a defect's, lie within 0.5 eV, and the levels there are smeared by 0.05 eV. A mode's diffusivity sums its couplings to the others by the heat flux, and we gave that sum's delta function a Gaussian's standard deviation of 2.5 meV, which is four spacings of the lower half of the modes. The modes have Bose–Einstein statistics, and the structure is frozen at every temperature. Anharmonicity, the long free paths of sound waves, any electrons' heat and a film's interfaces are left out.", "known_error": "It failed its check, and can read far too low. For 17 films of silicon nitride, silicon and carbon at room temperature, it gave a median 0.7 of the measured value, and 0.4 to 1.0 for eight in ten. It told them apart no better than one constant does. Hydrogenated silicon came out at a third of the measured value, and a bulk diamond-like carbon at under a tenth. Three carbon films read 0.8 to 1.5 at room temperature, and 0.4 to 0.9 at 100 K.", "cautions": ["Some of these results are doubtful; see the notes after them."], "at_300_k_w_per_m_k": 1.04, "along_x_y_and_z_at_300_k_w_per_m_k": [1.17, 1.09, 0.872], "by_temperature_w_per_m_k": {"100 K": 0.337, "150 K": 0.545, "200 K": 0.738, "250 K": 0.905, "300 K": 1.04, "400 K": 1.25, "500 K": 1.39, "600 K": 1.48}, "notes_on_the_results": {"cautions": ["In this cell, some interpolated modes away from Γ are imaginary, and are left out.", "In this cell, halving or doubling the Gaussian changes the value at 100 K by 15%."]}}, "run_times": ["r²SCAN+rVV10 relaxation, perturbation theory and Allen–Feldman sums in our DFT code (132 atoms): 619 s on 16 vCPUs (AMD EPYC)."]}